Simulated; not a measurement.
{"formula": "Zn4TeSe3", "space_group": "R3m", "property": "vacancy", "of": {"defect": "Se vacancy", "site": ["Se", "3a", 0, 0, 0.061], "charge": 0}, "method": {"name": "r²SCAN+rVV10 supercell, relaxed in a fixed cell", "program": "dft", "known_error": "In 25 pure metals the vacancy's energy was 0.3 eV from the measured one on average and up to 1.1 eV off, and five vacancies other than O's in compounds with a gap were 0.2 to 1.1 eV too low; no alloy or metallic compound was checked, and of magnetic compounds only two oxides, whose O vacancies were 0.3 and 0.9 eV too high."}, "notes": ["It is in a supercell of 64 atoms that repeats every 10.8 Å.", "In the compound the chemical potential of Se is at most its element's, and wherever it is lower, the vacancy costs less by as much.", "Only the neutral defect was calculated, though in a crystal with a gap a charged one may cost less.", "An element's sites are numbered in the order in which the structure lists them.", "The values leave out spin–orbit coupling.", "The remaining notes are on the crystal's structure and ground state.", "Without spin–orbit coupling, a narrow gap in r²SCAN+rVV10 of a compound of Sb, Te, Hg or Tl can be too wide as well as too narrow.", "With spin–orbit coupling a gap in r²SCAN+rVV10 is usually too narrow, so it needn't be nearer the real one than the gap without."], "values": {"formation_energy_with_its_atom_put_in_its_element_eV": 3.88, "the_same_with_no_atom_moved_eV": 4.66, "element_as": "trigonal Se (space group P3_121)", "change_of_net_moment_muB": 0.0}, "structure": {"cell": {"a": 4.07, "c": 39.843}, "sites": [["Zn", "3a", 0, 0, 0], ["Zn", "3a", 0, 0, 0.2418], ["Zn", "3a", 0, 0, 0.4943], ["Zn", "3a", 0, 0, 0.7469], ["Te", "3a", 0, 0, 0.3077], ["Se", "3a", 0, 0, 0.061], ["Se", "3a", 0, 0, 0.5557], ["Se", "3a", 0, 0, 0.8083]], "relaxed_in": "r²SCAN+rVV10", "starting_structure": "a calculated one from the Alexandria database"}, "ground_state": {"method": "r²SCAN+rVV10", "program": "dft", "energy_above_hull_meV_per_atom": 23, "magnetic_order": "none"}, "notes_on_the_results": {"notes": ["Of the sites that DFT relaxed, the cheapest is Se1.", "Relaxing moves the nearest atoms: 4 Zn by between 0.76 Å inwards and 0.44 Å outwards. The only distance that shortens by 0.4 Å or more, to under 3.6 Å, is Zn–Zn, from 3.97 to 2.53 Å.", "The crystal's gap in r²SCAN+rVV10 is 1.01 eV, and the vacancy leaves no level deep in it, and no free electrons or holes. Its filled levels lie in the valence band or near it, so any electrons that it frees lie that low, which doesn't rule out a deep donor.", "A learned potential (PET-OMat) gave DFT its first guesses. It also pushed the atoms around this vacancy to look for other minima, and the lowest that it reached in that way led DFT to the same energy as another starting structure. DFT also started from the undistorted crystal, and that gave the form that counts. Also relaxed: Se1 from its first guess, 0.04 eV higher (its largest move is Zn's 0.86 Å and its shortest new contact is Zn–Zn at 2.80 Å); Se2 from its first guess, 0.06 eV higher (its largest move is Zn's 0.78 Å and its shortest new contact is Zn–Zn at 2.52 Å); Se3 from its first guess, 0.12 eV higher (its largest move is Zn's 0.81 Å and its shortest new contact is Zn–Zn at 2.53 Å); Se2 from a pushed guess, 0.14 eV higher; Se3 from a pushed guess, 0.20 eV higher."]}, "run_times": {"this_property": ["The learned potential PET-OMat, relaxations of a supercell with a vacancy (63 atoms, 3 defect positions): 83 s on 16 vCPUs (AMD EPYC).", "r²SCAN+rVV10 relaxation in a fixed cell, 6 runs (4 k-points): from 23 s (63 atoms, 4 steps) to 60 s (63 atoms, 12 steps) on 16 vCPUs (AMD EPYC), summing to 4.3 min.", "r²SCAN+rVV10 relaxation in a fixed cell, 3 runs (63 atoms, 4 k-points): from 90 s (6 steps) to 1.9 min (4 steps) on 4 vCPUs, summing to 4.9 min.", "r²SCAN+rVV10 relaxation in a fixed cell (63 atoms, 4 k-points, 12 steps): 6 s on one H100 GPU.", "r²SCAN+rVV10 single point, 15 runs (63 atoms): from 15 s (4 k-points) to 50 s (12 k-points) on 16 vCPUs (AMD EPYC), summing to 7.9 min.", "r²SCAN+rVV10 single point, 8 runs: from 10 s (8 atoms, 32 k-points) to 4.1 min (63 atoms, 12 k-points) on 4 vCPUs, summing to 13 min.", "r²SCAN+rVV10 single point, 5 runs (63 atoms, 4 k-points, spin-polarised): 4 s each on one H100 GPU, summing to 21 s.", "Together these used 4.8 vCPU-hours and 26 s of an H100.", "Its runs, timed or not, include those on the perfect crystal, but not any shared ones behind its element's energy."]}}